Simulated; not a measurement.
{"formula": "Tb3Ir3Ga8", "space_group": "Immm", "property": "orbital make-up of the electronic states", "method": {"name": "r²SCAN, with Löwdin's projections of the states", "program": "our DFT code", "known_error": "In our tests on 61 crystals, our DFT code and VASP agreed within 0.05 eV on a centre and 1 point on a share nine times in ten, but another choice of orbitals often changes a share by 10 to 60% of itself, and typically moves a centre by 0.1 eV, or by 0.3 for an early metal's d and 0.7 for a metal's p."}, "notes": ["Our DFT code projects the states on free atoms' orbitals, made orthogonal by Löwdin's method, and our own script averages over energy, so counts and shares are approximate.", "A shell's centre is the mean energy of the middle 80% of its filled states, over all its element's atoms, and its marks are the means around their 10% and 90% points. Its count includes its share of the bonds, so a formally empty shell has one too.", "Energies are from the Fermi level, and states are counted down to −12 eV, or −17 for Tb 5d, Ga 4s and Ga 4p. A shell may have gaps between its marks, so its centre is a mean and needn't be a level. Weight in a distant band can pull a mark far out, and the centre too.", "Densities of states are of both spins, and are converged to about 5%, except beside narrow peaks and in dips. Those at the Fermi level are averaged over about 0.1 eV, so beside a steep edge they take in its tail.", "The rest of the states lies in shells that aren't named, such as most elements' outer s, or in no orbital, as between the atoms. Most metals' empty p shells aren't projected on, so their neighbours' counts and shares take in part of that weight.", "The d shell of Tb is wide enough to take in part of the neighbours' states, so its weight in the filled states and at the Fermi level can be too high.", "These states are calculated without spin–orbit coupling, which would split Ir 5d.", "The remaining notes are on the crystal's structure and ground state.", "Tb is calculated as trivalent, with its 4f electrons held in the core, so their moment and levels are left out. Its PAW file is pslibrary's, regenerated with an added f projector that was set by agreement with VASP.", "The ground state's values with spin–orbit coupling are our DFT code's without it, plus the changes that VASP finds in r²SCAN, since our DFT code can't add it with our PAW files that hold 4f electrons in the core."], "structure": {"cell": {"a": 4.176, "b": 9.774, "c": 12.304}, "sites": [["Tb", "2a", 0, 0, 0], ["Tb", "4i", 0, 0, 0.3299], ["Ir", "2d", 0.5, 0, 0.5], ["Ir", "4h", 0, 0.2218, 0.5], ["Ga", "8l", 0, 0.2844, 0.1227], ["Ga", "8l", 0, 0.37, 0.3301]], "relaxed_in": "r²SCAN", "starting_structure": "a calculated one from the Materials Project"}, "values": {"filled_shells": {"Tb 5d": {"electrons_per_atom": 2.2, "centre_eV": -2.76, "lower_mark_eV": -7.3, "upper_mark_eV": -0.4}, "Ir 5d": {"electrons_per_atom": 8.0, "centre_eV": -2.9, "lower_mark_eV": -5.0, "upper_mark_eV": -1.1}, "Ga 4s": {"electrons_per_atom": 1.0, "centre_eV": -7.05, "lower_mark_eV": -9.9, "upper_mark_eV": -2.5}, "Ga 4p": {"electrons_per_atom": 2.2, "centre_eV": -3.49, "lower_mark_eV": -8.0, "upper_mark_eV": -0.7}}, "states_at_the_fermi_level_per_eV_per_atom": 0.44, "mean_states_per_eV_per_atom_in_ranges_from_the_fermi_level": {"−1.5 to 0 eV": 0.51, "−0.3 to 0 eV": 0.49, "0 to 0.3 eV": 0.34, "0 to 1.5 eV": 0.27}, "shares_at_the_fermi_level_percent": {"Ga 4p": 38, "Tb 5d": 27, "Ir 5d": 25, "Ga 4s": 4, "the rest": 6}, "states_at_the_fermi_level_per_eV_per_atom_of_its_element": {"Tb 5d": 0.55, "Ir 5d": 0.5, "Ga 4s": 0.029, "Ga 4p": 0.29}}, "ground_state": {"method": "r²SCAN", "program": "our DFT code", "energy_above_hull_meV_per_atom": 59, "magnetic_order_without_4f_moments": "none"}, "notes_on_the_results": {"notes": ["Within 1.5 eV of the Fermi level the density of states, per eV and atom and averaged over about 0.1 eV, is highest (0.83) at the lower end of that range. Within 1.5 eV of the Fermi level it is lowest (0.16) at the upper end of that range."]}, "run_times": {"this_property": ["Our DFT code, r²SCAN single point with density of states (14 atoms, 9×9×9 k-mesh, 17×17×17 k-mesh for the density of states): 2.2 min on 16 vCPUs (AMD EPYC)."]}}